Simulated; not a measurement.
{"fragment": "CH3", "formula": "CH3", "covered_by": "CH3*, 4 in the cell, or 3.5 a nm²", "face": "NiSi₂(111)", "about": "Part of a network of reactions for the thermal atomic layer deposition of NiSi2 on itself. The slab was cut from the crystal at rev-vdW-DF2's lattice (a = 5.437 Å), and is 10.9 Å thick, with its lowest 50% of atoms held and Si outermost. In rev-vdW-DF2 it had the lowest surface energy of 18 endings of 9 low-index faces that aren't polar, each in its smallest cell, at chemical potentials midway between those of the film's equilibria with its two neighbouring solids. In rev-vdW-DF2's tests of this slab with Cl, CO and an adatom, a finer k-mesh than the energies' moved an energy of adsorption by up to 0.02 eV (2.5%), a wider cell (where the site was the same) by 0.009 eV (1.1%), and more held layers by 0.01 eV (1.2%), where the percentages are of those energies' mean size.", "method": "Plane-wave PAW DFT in our DFT code. rev-vdW-DF2 made the structures and vibrations, from starts that learned potentials proposed, and r²SCAN+rVV10, optB88-vdW and RPBE are single points on those structures. optB88-vdW is close kin to rev-vdW-DF2, so their agreement shows little. RPBE has no dispersion, so it binds large fragments too weakly, to the slab and to each other. A star marks what is adsorbed. Energies are electronic, with no zero-point energy unless they say so. PET-MAD ran with D3 dispersion. The slab is Ni36Si72, with its lowest 54 atoms held, in a cell of 1.15 nm² by 27.5 Å, with a dipole correction. Its k-mesh is 2×2 shifted for structures and 3×3 shifted for energies, which are extrapolated from a Gaussian smearing of 0.2 eV. Each energy had a search for lower electronic states. rev-vdW-DF2's also tested for a magnet, and the other methods have spin only where it found one. In a bond or a structure the slab's atoms are marked (s) and the layer's (l), and z is from the slab's highest atom under the layer alone. Atoms count as bonded within 1.22 times the sum of their covalent radii plus 0.1 Å, and hollows of different stacking aren't told apart. Wavenumbers are with the slab held still, so by the reduced mass the stretch of a bond to one of its atoms is too low, by up to about half where that atom is much the lighter. The layer is held still too, so the stretch of a heavy atom's bond to one of its light atoms can be several times too low. The layer's copies are spectators, and whatever the equation names is added to them. Every structure has that same count, which stay whole on the slab but are arranged anew, and its energy is taken against the layer alone, as its own search arranged it, which needn't be the lowest way. What is added can squeeze the spectators into the rest of a small cell, which can cost more than on a wide face at this coverage. Only a metal atom that is added, bare or in a complex, may bond to spectators, and not if one of its ligands is their like. Any other bond to one counts as another species, and so as another step. Whether such a layer would form, or last at a process's temperature, isn't tested here.", "the_layer_alone_in_rev-vdW-DF2": {"copies_by_their_bonds": {"C to 1 Si": 4}}, "known_errors": ["Against 9 binding energies of H, O and small molecules on Ru, Rh and Ir, derived from measurements, the mean absolute error was 0.33 eV (29% of the mean size) in rev-vdW-DF2, 0.49 (43%) in r²SCAN+rVV10, 0.33 (29%) in optB88-vdW and 0.29 (25%) in RPBE. In rev-vdW-DF2, all of them were too strong. RPBE's error is mostly that of NH₃ and two alkanes, which it binds too weakly or not at all. In rev-vdW-DF2, 7 differences between them of over 0.2 eV (0.61 on average) were 25% off, and 100% had the right sign. So rev-vdW-DF2 missed our pass mark (0.2 eV and 25%, with differences under 50% off and 85% right in sign). Trends between faces are barely tested. No measured case had a halogen, a precursor or a large ligand, or was on Mo or a compound.", "That check is of clean faces. Among spectators only two values were checked, water's binding among O on Ru and CO's barrier to burning among O on Rh (with 0.44 of a layer, against the measured 0.5), and the mean absolute error was 0.18 eV (20% of the mean size) in rev-vdW-DF2, 0.33 (37%) in r²SCAN+rVV10, 0.18 (21%) in optB88-vdW and 0.27 (30%) in RPBE. These are too few for a pass.", "A lower arrangement may exist. A fragment that is no step's reactant has seldom had such a start.", "Of 161 random states and tops on covered faces, a search twice as long from another seed found one lower by over 0.1 eV for 29 (18%), by 1.12 eV at most, and only a higher one for 25. It found one for 1 of the 2 that had none.", "In 14 random cases with no spin in the narrower cells, VASP's r²SCAN+rVV10 gave the saddles' heights over their two ends within 0.008 eV of this program's on average (1.0% of their mean size), and 0.04 eV at worst."], "search": "The learned potential PET-MAD relaxed 65 starts, and then 32 changes to the lowest. Some were set aside, as a spectator rose out of contact with the slab (4 starts). Another learned potential relaxed the lowest again. DFT relaxed 4 of the proposed structures.", "reaction": "CH3(g) → CH3*", "its_energy_eV": {"covered": {"rev-vdW-DF2": -2.52, "r²SCAN+rVV10": -2.45, "optB88-vdW": -2.53, "RPBE": -2.09, "range": "0.44 eV, 18% of their mean size (0.08 eV without RPBE)", "signs": "agree"}, "clean": {"rev-vdW-DF2": -2.7, "r²SCAN+rVV10": -2.71, "optB88-vdW": -2.69, "RPBE": -2.29}}, "rise_from_the_clean_face_eV": {"rev-vdW-DF2": 0.19, "r²SCAN+rVV10": 0.26, "optB88-vdW": 0.16, "RPBE": 0.2, "range": "0.10 eV, 49% of their mean size (0.10 eV without RPBE)", "signs": "agree"}, "in_rev-vdW-DF2": {"bonded": "C to 1 Si", "bonded_on_the_clean_face": "C to 1 Si", "bonds_to_the_slab_Å": {"C1–Si(s)": [1.9]}, "own_bonds_Å": {"C1–H2": 1.1, "C1–H3": 1.1, "C1–H4": 1.1}, "bader_charge_e": -0.63, "bader_charges_e": {"C1": -0.68, "H2": 0.01, "H3": 0.02, "H4": 0.02}, "work_function_eV": {"the_layer_alone": 4.28, "with_it": 4.25}, "to_the_nearest_spectators_Å": ["H3–H(l) 2.32", "H2–H(l) 2.34", "H3–H(l) 4.89"], "structure_Å": "C1 0.00 0.00 1.90; H2 0.11 1.01 2.33; H3 0.82 -0.64 2.27; H4 -0.96 -0.43 2.23; Si(s) 0.04 0.07 0.01; H(l) 3.14 -0.65 2.28; H(l) -0.88 3.13 2.28; H(l) 0.10 -5.47 2.23"}, "run_times": ["a search for a fragment's layers with the learned potential PET-MAD (180 atoms): 7,710 s on 16 vCPUs (AMD EPYC).", "anneals by molecular dynamics, and relaxations with a learned potential, and not DFT (124 atoms): 94 s on one shared H100.", "relaxations with a learned potential, and not DFT, 2 runs (124 to 128 atoms): 1 s each on one shared H100.", "rev-vdW-DF2 relaxation of a slab in our DFT code, 8 runs (124 to 128 atoms): 78 to 446 s each on 16 vCPUs (AMD EPYC, Intel Xeon).", "rev-vdW-DF2 single point on a slab in our DFT code, with a search for lower electronic states, 3 runs (124 to 128 atoms): 67 to 454 s each on 16 vCPUs (AMD EPYC, Intel Xeon).", "a search for a fragment's poses with the learned potential PET-MAD (112 atoms): 202 s on 16 vCPUs (AMD EPYC).", "a search for a fragment's poses among spectators with the learned potential PET-MAD (128 atoms): 468 s on 16 vCPUs (Intel Xeon).", "r²SCAN+rVV10 single point on a slab in our DFT code, with a search for lower electronic states, 2 runs (124 to 128 atoms): 214 to 335 s each on 16 vCPUs (AMD EPYC, Intel Xeon).", "optB88-vdW single point on a slab in our DFT code, with a search for lower electronic states, 2 runs (124 to 128 atoms): 55 to 69 s each on 16 vCPUs (AMD EPYC).", "RPBE single point on a slab in our DFT code, with a search for lower electronic states, 2 runs (124 to 128 atoms): 53 to 87 s each on 16 vCPUs (AMD EPYC).", "rev-vdW-DF2 force constants of an adsorbate by finite differences in our DFT code (128 atoms): 419 s on 16 vCPUs (AMD EPYC)."]}